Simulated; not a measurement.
{"material": "amorphous Al₀.₉Sr₀.₁O₀.₈₈N₀.₃₈ on GaN", "family": "amorphous insulators on GaN and silicon carbide", "design": {"channel": "GaN", "host": "Al", "guest": "Sr", "share": 0.1, "nitrogen": 0.3}, "what": "one cell of amorphous Al₀.₉Sr₀.₁O₀.₈₈N₀.₃₈", "formula": "Al52Sr6N22O51", "method": "Quenched from the melt with the learned potential PET-MAD, which also gave the vibrations, and relaxed with its cell in r²SCAN (our DFT code). The gap with vibrations is from one snapshot, so its difference from the gap at rest is noisy. A gap is at Γ. It passes over one filled level for every 20 anions, and up to as many empty ones that are spread over fewer than ten atoms. The optical permittivity is from r²SCAN in VASP.", "check_against_measurements": {"summary": "Barriers for holes were compared with 18 photoemission values from three groups, mostly of simple oxides on GaN. A change of insulator within one group's values was 0.63 eV off, against 1.03 eV for predicting no change, but among the metal oxides alone it was hardly better than predicting no change. Barriers for electrons failed the same check (1.6 eV off, no better than no change), and oxynitrides, the interface's own dipole and the other properties are unchecked.", "properties": {"barrier for holes": {"bar": "missed, with an error in a change of 0.63 eV, where 0.5 was allowed and predicting no change gives 1.03", "least_change_taken_as_resolved": "0.65 eV"}}, "failed": {"barrier for electrons": "an error in a change of 1.63 eV, against a bar of 0.50 and 1.60 for predicting no change"}}, "known_limit": "Against 12 measured cases on GaN and SiC, ten of this method's conduction edges were within about 0.8 eV, as often high as low. MgO's was about 3 eV too low, and that of an oxide of Al and Ti 1.5 eV too high. So a change in the barrier for electrons between insulators was no better than predicting none.", "caveats": ["By our own rule, a cell is partly crystallised if its cations' strongest Bragg peak is over half a perfect crystal's. Glassy ones have 0.15 to 0.4 of it, and some lie between.", "The hybrid's gaps of these glasses can miss those of real films by about 2 eV either way. Silica's is 9.9 eV against a measured 8.9 (Afanas'ev and Stesmans, 2000), and MgO's barriers on GaN are 2.3 eV for holes and 0.1 for electrons, against a measured 1.2 and 2.8 (Supardan and colleagues, 2019)."], "quench_ps": 13.8, "partly_crystallised": false, "gap_ev": {"r2scan": 2.988, "hse06": 3.816, "dielectric_dependent_pbe0": 5.117, "dielectric_dependent_pbe0_with_vibrations": 4.829}, "cations": {"Al": {"anions_around": 4.135, "median_bond_angstrom": 1.823}, "Sr": {"anions_around": 6.333, "median_bond_angstrom": 2.67}}, "largest_force_left_ev_angstrom": 0.051, "structure_from_learned_potential": {"lattice_angstrom": [[11.757, 0.0, 0.0], [0.0, 11.757, 0.0], [0.0, 0.0, 11.757]], "sites_fractional": [["O", 0.7396, 0.3061, 0.5048], ["O", 0.9047, 0.4951, 0.1822], ["Al", 0.6749, 0.7509, 0.6157], ["O", 0.7615, 0.6947, 0.294], ["O", 0.7192, 0.6306, 0.0731], ["Al", 0.3067, 0.923, 0.0836], ["O", 0.1214, 0.1231, 0.487], ["Sr", 0.2169, 0.6759, 0.4435], ["O", 0.7881, 0.2712, 0.1662], ["Al", 0.0938, 0.0098, 0.1524], ["O", 0.7947, 0.8912, 0.1637], ["Al", 0.2849, 0.1244, 0.0062], ["O", 0.7464, 0.1991, 0.9135], ["Al", 0.4084, 0.4786, 0.8711], ["O", 0.5383, 0.0947, 0.9091], ["Al", 0.0002, 0.6045, 0.2468], ["O", 0.9086, 0.3498, 0.7828], ["Al", 0.1589, 0.7962, 0.7158], ["Al", 0.3105, 0.9232, 0.3583], ["O", 0.41, 0.8441, 0.4351], ["Al", 0.1902, 0.2449, 0.5573], ["Al", 0.1358, 0.3849, 0.2972], ["Al", 0.0341, 0.1839, 0.0036], ["Al", 0.5182, 0.1268, 0.0599], ["O", 0.3442, 0.4381, 0.0044], ["O", 0.9975, 0.9294, 0.2452], ["Al", 0.0464, 0.679, 0.9732], ["N", 0.9353, 0.1225, 0.6438], ["N", 0.1626, 0.9666, 0.7042], ["Al", 0.6653, 0.6014, 0.2185], ["Al", 0.4375, 0.5523, 0.2782], ["N", 0.3195, 0.1816, 0.6212], ["O", 0.5552, 0.8221, 0.1072], ["N", 0.7814, 0.4347, 0.9757], ["O", 0.8696, 0.51, 0.4446], ["N", 0.231, 0.3043, 0.4022], ["O", 0.0413, 0.1371, 0.8621], ["O", 0.5861, 0.2834, 0.0941], ["Al", 0.8601, 0.5727, 0.0542], ["Al", 0.9268, 0.7998, 0.613], ["Al", 0.7595, 0.8534, 0.8195], ["Al", 0.992, 0.2281, 0.7386], ["O", 0.4094, 0.526, 0.4283], ["Al", 0.4198, 0.1422, 0.51], ["Sr", 0.4724, 0.8157, 0.8498], ["Al", 0.2152, 0.1469, 0.3658], ["Al", 0.5047, 0.556, 0.5478], ["N", 0.4687, 0.2996, 0.5004], ["O", 0.7077, 0.9343, 0.9355], ["N", 0.364, 0.6221, 0.8511], ["N", 0.4374, 0.3894, 0.2495], ["O", 0.6413, 0.5034, 0.5563], ["N", 0.1253, 0.5405, 0.3042], ["Sr", 0.6949, 0.3622, 0.7545], ["Al", 0.879, 0.0124, 0.2], ["Al", 0.6643, 0.9185, 0.0853], ["O", 0.1131, 0.4053, 0.8936], ["O", 0.5563, 0.4669, 0.8899], ["O", 0.3305, 0.3597, 0.795], ["O", 0.6204, 0.2405, 0.319], ["Sr", 0.604, 0.8503, 0.355], ["N", 0.9566, 0.6943, 0.1088], ["Al", 0.0262, 0.8687, 0.3898], ["N", 0.338, 0.6349, 0.2031], ["Al", 0.9196, 0.3461, 0.1749], ["Al", 0.4144, 0.8188, 0.5822], ["Al", 0.8453, 0.001, 0.6561], ["O", 0.3914, 0.0456, 0.0829], ["Al", 0.1523, 0.0224, 0.8567], ["Al", 0.8796, 0.7761, 0.2159], ["N", 0.1355, 0.7559, 0.8685], ["O", 0.6761, 0.4715, 0.3131], ["Al", 0.4297, 0.1912, 0.8508], ["O", 0.6639, 0.8914, 0.5549], ["O", 0.8144, 0.0886, 0.3064], ["N", 0.9662, 0.7279, 0.3467], ["O", 0.1778, 0.2269, 0.028], ["O", 0.3461, 0.8749, 0.2206], ["N", 0.8822, 0.8778, 0.7422], ["N", 0.1767, 0.9918, 0.0215], ["N", 0.3035, 0.0937, 0.8515], ["Al", 0.61, 0.2435, 0.4689], ["O", 0.0565, 0.726, 0.6243], ["Al", 0.5868, 0.9985, 0.6234], ["Al", 0.5949, 0.3678, 0.2369], ["Al", 0.9429, 0.4137, 0.9133], ["Al", 0.7345, 0.4502, 0.4551], ["O", 0.9692, 0.0878, 0.1028], ["N", 0.2956, 0.7434, 0.6434], ["N", 0.1008, 0.3096, 0.6607], ["O", 0.5735, 0.4883, 0.1238], ["O", 0.4202, 0.492, 0.6547], ["Al", 0.3104, 0.0414, 0.7018], ["Al", 0.6493, 0.5144, 0.9952], ["N", 0.9573, 0.9274, 0.5188], ["Al", 0.0574, 0.0253, 0.594], ["O", 0.3439, 0.0702, 0.3994], ["O", 0.1811, 0.08, 0.2438], ["Al", 0.1834, 0.3947, 0.7587], ["O", 0.175, 0.8754, 0.3964], ["N", 0.8125, 0.7029, 0.5667], ["O", 0.6992, 0.0378, 0.7246], ["Al", 0.2145, 0.558, 0.1721], ["Al", 0.2589, 0.6907, 0.9408], ["O", 0.5401, 0.6659, 0.2704], ["O", 0.9659, 0.3142, 0.0322], ["Al", 0.4454, 0.367, 0.0894], ["O", 0.9506, 0.5668, 0.9263], ["O", 0.5709, 0.1034, 0.515], ["Al", 0.4279, 0.7523, 0.1595], ["O", 0.1692, 0.6089, 0.0368], ["O", 0.3469, 0.7935, 0.0188], ["O", 0.188, 0.5243, 0.6861], ["Al", 0.3126, 0.6037, 0.7062], ["Sr", 0.9169, 0.2049, 0.446], ["Al", 0.733, 0.2942, 0.0253], ["Sr", 0.986, 0.527, 0.6341], ["N", 0.6357, 0.0603, 0.1366], ["Al", 0.6802, 0.076, 0.872], ["O", 0.6558, 0.7654, 0.7671], ["Al", 0.8478, 0.6599, 0.4247], ["N", 0.4425, 0.9556, 0.6627], ["O", 0.0092, 0.3043, 0.284], ["Al", 0.7053, 0.1563, 0.2313], ["Al", 0.2029, 0.3757, 0.0115], ["O", 0.4074, 0.2355, 0.0045], ["O", 0.1936, 0.4052, 0.1558], ["O", 0.5308, 0.7056, 0.5748], ["Al", 0.3792, 0.369, 0.3943], ["O", 0.5164, 0.2567, 0.7462], ["Al", 0.4134, 0.324, 0.6565]]}, "structure_after_r2scan": {"lattice_angstrom": [[11.901, -0.282, -0.011], [-0.282, 11.862, -0.014], [-0.011, -0.014, 11.555]], "sites_fractional": [["O", 0.7364, 0.3113, 0.515], ["O", 0.9112, 0.495, 0.1784], ["Al", 0.6736, 0.7563, 0.6195], ["O", 0.7742, 0.6895, 0.2894], ["O", 0.7254, 0.6258, 0.0698], ["Al", 0.2976, 0.9274, 0.0747], ["O", 0.1175, 0.1216, 0.4847], ["Sr", 0.1978, 0.6753, 0.452], ["O", 0.7926, 0.2676, 0.1681], ["Al", 0.0885, 0.0083, 0.1474], ["O", 0.7933, 0.888, 0.1659], ["Al", 0.2835, 0.1298, 0.0091], ["O", 0.7471, 0.196, 0.9169], ["Al", 0.4137, 0.4834, 0.8589], ["O", 0.5359, 0.0903, 0.9137], ["Al", 0.0064, 0.6063, 0.2421], ["O", 0.9108, 0.3462, 0.781], ["Al", 0.1579, 0.7994, 0.7146], ["Al", 0.3108, 0.9239, 0.3554], ["O", 0.4132, 0.8492, 0.4266], ["Al", 0.1895, 0.2423, 0.5555], ["Al", 0.1399, 0.3868, 0.296], ["Al", 0.0343, 0.1873, 0.0045], ["Al", 0.5172, 0.127, 0.0668], ["O", 0.3523, 0.4367, 0.9968], ["O", 0.9929, 0.9251, 0.2422], ["Al", 0.0515, 0.6781, 0.9729], ["N", 0.9304, 0.1175, 0.6434], ["N", 0.1575, 0.9673, 0.703], ["Al", 0.6743, 0.5908, 0.2207], ["Al", 0.444, 0.5495, 0.2808], ["N", 0.3161, 0.1799, 0.6185], ["O", 0.5532, 0.8185, 0.136], ["N", 0.7832, 0.4316, 0.9741], ["O", 0.8712, 0.5144, 0.4572], ["N", 0.2313, 0.303, 0.4], ["O", 0.042, 0.1389, 0.8612], ["O", 0.5897, 0.2784, 0.095], ["Al", 0.8636, 0.5707, 0.0506], ["Al", 0.9215, 0.8062, 0.6139], ["Al", 0.7584, 0.8436, 0.8333], ["Al", 0.9907, 0.2263, 0.7373], ["O", 0.4012, 0.5216, 0.4298], ["Al", 0.4172, 0.1429, 0.5081], ["Sr", 0.4714, 0.8145, 0.8377], ["Al", 0.2127, 0.1459, 0.3635], ["Al", 0.5036, 0.5606, 0.5432], ["N", 0.4682, 0.3001, 0.5015], ["O", 0.6978, 0.9283, 0.941], ["N", 0.3638, 0.6243, 0.8494], ["N", 0.4419, 0.3866, 0.25], ["O", 0.6357, 0.5076, 0.5461], ["N", 0.1291, 0.5428, 0.2993], ["Sr", 0.6972, 0.3559, 0.7525], ["Al", 0.878, 0.0115, 0.2027], ["Al", 0.6604, 0.9162, 0.0963], ["O", 0.1168, 0.4066, 0.8921], ["O", 0.5606, 0.473, 0.8799], ["O", 0.3244, 0.366, 0.7853], ["O", 0.6219, 0.2365, 0.3213], ["Sr", 0.6125, 0.8261, 0.3623], ["N", 0.9603, 0.6961, 0.1039], ["Al", 0.0304, 0.8675, 0.3896], ["N", 0.3556, 0.6311, 0.1954], ["Al", 0.9216, 0.3479, 0.1767], ["Al", 0.4118, 0.8225, 0.5756], ["Al", 0.8296, 0.0032, 0.6651], ["O", 0.3848, 0.0504, 0.0886], ["Al", 0.1496, 0.0277, 0.8548], ["Al", 0.8874, 0.7771, 0.2133], ["N", 0.1403, 0.7532, 0.8664], ["O", 0.6944, 0.4581, 0.3053], ["Al", 0.4341, 0.1832, 0.8549], ["O", 0.6661, 0.9004, 0.5669], ["O", 0.8158, 0.0886, 0.3086], ["N", 0.9759, 0.7243, 0.3461], ["O", 0.1791, 0.2287, 0.027], ["O", 0.3255, 0.873, 0.2129], ["N", 0.8724, 0.8815, 0.746], ["N", 0.1714, 0.9921, 0.0165], ["N", 0.3022, 0.0943, 0.8519], ["Al", 0.6074, 0.2473, 0.4725], ["O", 0.0472, 0.7309, 0.6288], ["Al", 0.5829, 0.0046, 0.6253], ["Al", 0.596, 0.3614, 0.2379], ["Al", 0.9456, 0.4108, 0.9138], ["Al", 0.7356, 0.4523, 0.4566], ["O", 0.9684, 0.0856, 0.1008], ["N", 0.2932, 0.7473, 0.6417], ["N", 0.0994, 0.3066, 0.6556], ["O", 0.5768, 0.4818, 0.1182], ["O", 0.4218, 0.5009, 0.6576], ["Al", 0.3066, 0.0411, 0.6997], ["Al", 0.6542, 0.5107, 0.9901], ["N", 0.9584, 0.9237, 0.5135], ["Al", 0.0499, 0.0246, 0.5927], ["O", 0.3398, 0.0716, 0.3942], ["O", 0.1735, 0.0852, 0.2378], ["Al", 0.1815, 0.3982, 0.7524], ["O", 0.177, 0.8764, 0.3983], ["N", 0.8046, 0.7118, 0.5613], ["O", 0.6926, 0.0469, 0.7303], ["Al", 0.2234, 0.5601, 0.1717], ["Al", 0.2607, 0.6909, 0.9365], ["O", 0.563, 0.6367, 0.3031], ["O", 0.9684, 0.3141, 0.033], ["Al", 0.4506, 0.3718, 0.0863], ["O", 0.9561, 0.5629, 0.9217], ["O", 0.5658, 0.1084, 0.5181], ["Al", 0.4127, 0.7643, 0.1514], ["O", 0.1728, 0.6144, 0.0398], ["O", 0.3485, 0.8035, 0.0101], ["O", 0.1853, 0.5277, 0.6779], ["Al", 0.3117, 0.6072, 0.702], ["Sr", 0.9158, 0.2131, 0.4523], ["Al", 0.7343, 0.2916, 0.0281], ["Sr", 0.9809, 0.5339, 0.6512], ["N", 0.6345, 0.0587, 0.1377], ["Al", 0.6765, 0.0716, 0.8819], ["O", 0.655, 0.7563, 0.774], ["Al", 0.8533, 0.6603, 0.4251], ["N", 0.4378, 0.9583, 0.6612], ["O", 0.0103, 0.3087, 0.286], ["Al", 0.7075, 0.1539, 0.2357], ["Al", 0.2106, 0.3763, 0.0072], ["O", 0.4103, 0.2362, 0.0049], ["O", 0.2013, 0.4081, 0.1537], ["O", 0.5287, 0.713, 0.5713], ["Al", 0.3793, 0.3676, 0.3949], ["O", 0.5109, 0.2602, 0.7506], ["Al", 0.4098, 0.3218, 0.6581]]}, "run_times": ["r²SCAN and HSE06 on the channel's crystal in our DFT code (4 atoms): 11 s on 16 vCPUs (Intel Xeon).", "melt, quench and vibrations of the glass with PET-MAD, 6 runs (131 atoms): 1,914 to 2,670 s each on 4 vCPUs (AMD EPYC).", "r²SCAN relaxation of the glass in our DFT code, 6 runs (131 atoms): 128 to 364 s each on 16 vCPUs (Intel Xeon).", "levels of the glass in our DFT code, once with HSE06 and twice with dielectric-dependent PBE0, 6 runs (131 atoms): 288 to 457 s each on 16 vCPUs (Intel Xeon).", "melt and quench of the insulator on the channel with PET-MAD, 10 runs (309 atoms): 590 to 2,014 s each on 16 vCPUs (AMD EPYC, Intel Xeon).", "r²SCAN relaxation of the stack in our DFT code, 10 runs (399 atoms): 454 to 1,066 s each on 16 vCPUs (Intel Xeon)."]}